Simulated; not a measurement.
{"formula": "Y3MnInS7", "space_group": "P6_3", "property": "magnetic ordering temperature, exchange couplings and magnons", "method": {"name": "r²SCAN linear response, with a classical Monte Carlo", "program": "The DFT code and UppASD 6.0.2"}, "notes": ["These values belong to the calculated collinear order, which may well not be the real one, and another order would have others.", "The spins are turned slightly, with all the electrons free to relax, and the energy is mapped on E = −Σ J e·e over pairs of unit vectors, so a positive J favours parallel spins.", "The magnons are from linear spin-wave theory without anisotropy.", "The Curie–Weiss temperature is much rougher than an ordering temperature, and can have the wrong sign where couplings compete.", "A coupling's neighbours are the number of such pairs that an atom of its first site has, on average.", "With the same couplings, quantum spins S would have mean-field and Curie–Weiss temperatures (S + 1)/S times as large as these classical ones.", "The remaining notes are on the crystal's structure and ground state.", "r²SCAN can choose the wrong magnetic order, or give one to a crystal that really has none."], "caution": "Some of these results are doubtful; see the notes after them.", "values": {"neel_temperature_K": null, "mean_field_temperature_K": 285, "curie_weiss_temperature_K": -294, "model_keeps_the_order": true, "magnon_bandwidth_meV": 29, "fastest_magnon_speed_km_per_s": 14, "slowest_magnon_speed_km_per_s": 0.74, "mean_spins_with_what_they_induce_μB": {"Mn": 4.94}, "chief_couplings": [{"pair": "Mn–Mn", "distance_Å": 3.16, "neighbours": 2, "spins": "opposed", "J_meV": -37.3}, {"pair": "Mn–Mn", "distance_Å": 6.33, "neighbours": 2, "spins": "parallel", "J_meV": -0.6}, {"pair": "Mn–Mn", "distance_Å": 10.25, "neighbours": 12, "spins": "opposed", "J_meV": -0.02}]}, "structure": {"cell": {"a": 9.745, "c": 6.328}, "sites": [["Y", "6c", 0.1522, 0.3783, 0], ["Mn", "2a", 0, 0, 0.3263], ["In", "2b", "1/3", "2/3", 0.4346], ["S", "2b", "1/3", "2/3", 0.8136], ["S", "6c", 0.0796, 0.5683, 0.25], ["S", "6c", 0.1078, 0.2408, 0.5964]], "relaxed_in": "r²SCAN", "starting_structure": "a guess, made by putting other elements into a known structure and scaling its cell"}, "ground_state": {"method": "r²SCAN", "program": "dft", "energy_above_hull_meV_per_atom": 49, "magnetic_order": "antiferromagnetic"}, "notes_on_the_results": {"notes": ["In this calculation it is an insulator.", "All of one atom's couplings add up to: Mn +73.6 meV. In such a sum each counts as positive where it favours this order. The model fades them out between 7 and 14 Å, and each sum is of the faded ones, though the chief couplings are given whole. In the model, parallel spins lie 75 meV per spin above this order, with the structure held.", "In the model this order is stable against every small turn, so no spiral, canting or other order lies lower.", "In a classical Monte Carlo (UppASD) it orders at 13 K, against 285 K in mean field. Its couplings of over a twentieth of the strongest join the spins only into chains. The Monte Carlo's figure then rests on what little holds the order together, and on the shape of the sample that was simulated, so it isn't given as a value. Whether and where the real crystal orders would also depend on quantum fluctuations and on the anisotropy, which is left out.", "The response is on a k-mesh of 45 points, with a smearing of 0.05 eV.", "For Cr, Mn, Fe and Ni, r²SCAN's couplings are usually too strong (judging by Alaei et al., arXiv:2504.15764). Classical spins order too low, which partly hides that in the temperature.", "The remaining notes are on the crystal's structure and ground state.", "Without a U, the gap in r²SCAN of a compound with moments on an open d shell can be several times too narrow."]}, "run_times": {"this_property": ["r²SCAN single point (24 atoms, 45 k-points, spin-polarised, light settings): 15 s on 16 vCPUs (AMD EPYC).", "r²SCAN single point with exchange couplings (24 atoms, 45 k-points, spin-polarised): 5.4 min on 16 vCPUs (Intel Xeon).", "UppASD, classical Heisenberg Monte Carlo temperature scan with the model's ground state and spin waves (2 spins and 50 couplings per cell, supercells of some thousands of spins): 2.6 min on 2 vCPUs (AMD EPYC).", "Together these used 96 vCPU-minutes."]}}